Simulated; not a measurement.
{"formula": "MoC", "space_group": "P6_3/mmc", "property": "the elastic constants, and the bulk, shear and Young's moduli, in a hybrid", "method": {"name": "small strains in a hybrid, starting from the crystal as relaxed in PBE0", "program": "dft", "run_in": "PBE0", "in_general": "The crystal is strained slightly along each independent direction, in the hybrid that relaxed it and its own magnetic order. Each cell's atoms are relaxed on a coarse k-mesh, and r²SCAN's change of stress on a fine one corrects for that, except in a magnetic or correlated insulator, or where a strain nearly closes r²SCAN's gap. The moduli are Hill's means at 0 K. The DFT code relaxes the crystal and each strained cell's atoms, and gives the stresses. Our own scripts combine them and fit the constants.", "caveats": ["Those differ slightly, which adds to the error of any difference between the runs, and can by itself fail a check."]}, "caution": "Some of these results are doubtful; see the notes after them.", "structure": {"cell": {"a": 3, "c": 10.491}, "sites": [["Mo", "4f", "1/3", "2/3", 0.6193], ["C", "2a", 0, 0, 0], ["C", "2c", "1/3", "2/3", 0.25]], "relaxed_in": "PBE0", "starting_structure": "a calculated one from the Materials Project"}, "values": {"bulk_modulus_in_GPa": 364, "shear_modulus_in_GPa": null, "Young's_modulus_in_GPa": null}, "notes_on_the_results": {"notes": ["There are no reliable elastic constants in PBE0. The stiffness against some strain depends too strongly on the k-mesh. With 300 k-points on the coarse mesh in place of 243, the bulk and shear moduli are 367 and 99.8 GPa, and single strains' stiffnesses move by up to 51%.", "A linear fit to the stresses all the same gives, in GPa, C₁₁ = 533, C₁₂ = 182, C₁₃ = 380, C₃₃ = 461, C₄₄ = 122 (atoms relaxed under strains of about 2%, x along a and y in the plane of a and b). Hill's mean of those gives a bulk modulus of 364 GPa and a shear modulus of 91.8 GPa. These numbers may be far off, and don't count as results.", "Of them, the bulk modulus does hold on both meshes."], "on_the_method": {"caveats": ["There are no reliable elastic constants in PBE0. The stiffness against some strain depends too strongly on the k-mesh. With 300 k-points on the coarse mesh in place of 243, the bulk and shear moduli are 367 and 99.8 GPa, and single strains' stiffnesses move by up to 51%."]}}, "run_times": {"this_calculation": ["r²SCAN relaxation in a fixed cell for the elastic constants, 5 runs (8 atoms, 3,703 k-points): from 14 s (3 steps) to 2.4 min (7 steps) on 16 vCPUs, summing to 4.2 min.", "PBE0 relaxation in a fixed cell for the elastic constants, 4 runs (8 atoms, 243 k-points): from 1.9 min (4 steps) to 9.6 min (8 steps) on 16 vCPUs, summing to 23 min.", "r²SCAN single point for the elastic constants, 8 runs (8 atoms): from 3 s to 5 s (both of those: 300 k-points) on 4 vCPUs (AMD EPYC), summing to 35 s.", "r²SCAN single point for the elastic constants, 2 runs (8 atoms, 3,703 k-points): 9 s each on 4 vCPUs (AMD EPYC).", "r²SCAN single point for the elastic constants, 2 runs (8 atoms, 3,703 k-points): 21 to 22 s each on 16 vCPUs.", "PBE0 single point for the elastic constants, 4 runs (8 atoms, 300 k-points): 19 s to 1.9 min each on 16 vCPUs, summing to 4.4 min.", "Together these used 8.7 vCPU-hours."]}}